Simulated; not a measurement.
{"formula": "Pb3V4O3F19", "space_group": "Cc", "property": "Bader charges", "method": {"name": "r²SCAN+U (U = 1 eV on V), with Bader's analysis of the density", "program": "our DFT code", "known_error": "In our tests on over 100 crystals, our DFT code's and VASP's mean charges of an element differed by 0.01 e in the median, and by about 0.3 e at most, in perchlorates, where our DFT code's match a calculation with all the electrons."}, "notes": ["Sites are numbered by element in the order of the structure's list, and are given only where an element's atoms differ by 0.05 e or more.", "A Bader charge is not an oxidation state: in a salt it's usually smaller, and in an alloy it also counts how the atoms share the space.", "Our own script averages the atoms' charges, and gives any maximum of the density on a bond between two like atoms of a non-metal or metalloid to those atoms.", "The values leave out spin–orbit coupling.", "The remaining notes are on the crystal's structure and ground state.", "In our tests on five chlorides and bromides, the gap in r²SCAN with a U was up to 1.5 eV too narrow. We have tested no fluoride, whose gap may be several eV too narrow.", "r²SCAN+U can choose the wrong magnetic order, or give one to a crystal that really has none.", "A U can give moments to a compound with one d electron that really has none, as it does the metal SrVO₃, and VO₂, whose ions really pair.", "With a U, an order of the d orbitals can distort a crystal far more than it really does."], "caution": "The crystal's structure or ground state is in some doubt; see the notes after the results.", "values": {"mean_charges_e": {"Pb": 1.7, "V": 2.45, "O": -0.6, "F": -0.69}, "charges_of_unlike_sites_e": {"F1": -0.65, "F2": -0.73, "F3": -0.7, "F4": -0.64, "F5": -0.66, "F6": -0.69, "F7": -0.7, "F8": -0.64, "F9": -0.7, "F10": -0.67, "F11": -0.69, "F12": -0.71, "F13": -0.68, "F14": -0.68, "F15": -0.73, "F16": -0.77, "F17": -0.64, "F18": -0.69, "F19": -0.7}, "mean_basin_volumes_Å3": {"Pb": 20.1, "V": 6.5, "O": 16.8, "F": 13.8}}, "structure": {"cell": {"a": 10.189, "b": 17.669, "c": 8.97, "beta": 90.79}, "sites": [["Pb", "4a", 0, 0.037, 0], ["Pb", "4a", 0.0759, 0.2686, 0.0163], ["Pb", "4a", 0.1941, 0.3079, 0.5105], ["V", "4a", 0.1951, 0.4643, 0.169], ["V", "4a", 0.2387, 0.1172, 0.6732], ["V", "4a", 0.3456, 0.1494, 0.1768], ["V", "4a", 0.4269, 0.3329, 0.8905], ["O", "4a", 0.0915, 0.4937, 0.7625], ["O", "4a", 0.3348, 0.0764, 0.2712], ["O", "4a", 0.3558, 0.0854, 0.7654], ["F", "4a", 0.0173, 0.0998, 0.283], ["F", "4a", 0.0742, 0.1786, 0.5186], ["F", "4a", 0.0984, 0.0689, 0.763], ["F", "4a", 0.0992, 0.419, 0.0256], ["F", "4a", 0.1889, 0.201, 0.7742], ["F", "4a", 0.1985, 0.3705, 0.2596], ["F", "4a", 0.2025, 0.1366, 0.0494], ["F", "4a", 0.2147, 0.0485, 0.5277], ["F", "4a", 0.2439, 0.457, 0.5438], ["F", "4a", 0.2451, 0.2196, 0.2695], ["F", "4a", 0.2796, 0.3439, 0.7692], ["F", "4a", 0.3322, 0.182, 0.5488], ["F", "4a", 0.3403, 0.2677, 0.0111], ["F", "4a", 0.3502, 0.4823, 0.2692], ["F", "4a", 0.3679, 0.4125, 0.0135], ["F", "4a", 0.4258, 0.3335, 0.4831], ["F", "4a", 0.4585, 0.1264, 0.0323], ["F", "4a", 0.4869, 0.1977, 0.2667], ["F", "4a", 0.4866, 0.2523, 0.7767]], "relaxed_in": "r²SCAN+U (U = 1 eV on V)", "starting_structure": "a calculated one from the Materials Project"}, "ground_state": {"method": "r²SCAN+U", "program": "our DFT code", "energy_above_hull_meV_per_atom": 0, "magnetic_order": "ferromagnetic", "kind_of_order_is_decided_in_this_method": false}, "notes_on_the_results": {"notes": ["The remaining notes are on the crystal's structure and ground state.", "The crystal's relaxation began in space group P31c with 58 atoms in the primitive cell, and didn't keep that symmetry.", "The magnetic order is undecided, since the lowest states are too close to rank with confidence. The spins lie 7.4 Å or more apart and hardly couple, so they would be paramagnetic at all but the lowest temperatures."]}, "run_times": {"this_property": ["Our DFT code, r²SCAN+U single point with Bader charges (58 atoms, 60 k-points, spin-polarised): 7.0 min on 16 vCPUs (AMD EPYC)."]}}